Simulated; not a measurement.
{"formula": "Sr3In2Ga3", "space_group": "Cmcm", "property": "electric field gradients and quadrupole couplings", "method": {"name": "r²SCAN", "program": "dft", "known_error": "In our tests on 74 crystals, 83 quadrupole couplings of various elements lay typically 10% from the measured ones, and within 25% four times in five, though small ones can be far off."}, "notes": ["The gradients are for atoms at rest. Vzz is the tensor's principal value of largest size. A coupling is the size of eQVzz/h, for the isotope's tabulated quadrupole moment Q (Stone, IAEA, INDC(NDS)-0833, 2021). A site's number counts its element's sites in the structure's order.", "Spin–orbit coupling is left out, which can move the gradients at and beside In. In our tests it moved some heavy elements' by next to nothing, and Bi's in Bi₂Se₃ by over half."], "caution": "Some of these results are doubtful; see the notes after them.", "structure": {"cell": {"a": 4.772, "b": 11.601, "c": 15.97}, "sites": [["Sr", "4c", 0, 0.1274, 0.25], ["Sr", "8f", 0, 0.4116, 0.1101], ["In", "8f", 0, 0.2924, 0.5951], ["Ga", "4c", 0, 0.8332, 0.25], ["Ga", "8f", 0, 0.1074, 0.0318]], "relaxed_in": "r²SCAN", "starting_structure": "a calculated one from the Alexandria database"}, "values": {"sites": {"Sr1": {"Vzz_1e21_V_per_m2": 1.02, "asymmetry": 0.12, "isotope": "87Sr", "quadrupole_coupling_size_MHz": 7.52, "highest_NQR_line_MHz": 1.25}, "Sr2": {"Vzz_1e21_V_per_m2": 3.63, "asymmetry": 0.09, "isotope": "87Sr", "quadrupole_coupling_size_MHz": 26.8, "highest_NQR_line_MHz": 4.46}, "In": {"Vzz_1e21_V_per_m2": -3.53, "asymmetry": 0.71, "isotope": "115In", "quadrupole_coupling_size_MHz": 65.8, "highest_NQR_line_MHz": 10.5}, "Ga1": {"Vzz_1e21_V_per_m2": 3.66, "asymmetry": 0.39, "Vzz_axis": "along c", "isotope": "69Ga", "quadrupole_coupling_size_MHz": 15.1, "highest_NQR_line_MHz": 7.75}, "Ga2": {"Vzz_1e21_V_per_m2": 2.05, "asymmetry": 0.42, "Vzz_axis": "at 34° to its shortest bond (to Ga)", "isotope": "69Ga", "quadrupole_coupling_size_MHz": 8.47, "highest_NQR_line_MHz": 4.36}}}, "ground_state": {"method": "r²SCAN", "program": "dft", "energy_above_hull_meV_per_atom": 44, "magnetic_order": "none"}, "notes_on_the_results": {"notes": ["By Löwdin's projections, Ga1's p orbital along the axis of Vzz holds 0.66 electrons, and the two across it 0.85 each on average; Ga2's p orbital along the axis of Vzz holds 0.69 electrons, and the two across it 0.76 each on average. These counts move charge from anions to cations, so they compare only between sites with like neighbours, and to about 0.03 electron. In our tests an imbalance of under 0.2 electron followed the gradient poorly.", "At Sr1, Sr2 and In, a coarser mesh of k-points may change the gradient by up to a quarter, or by 0.04 × 10²¹ V/m² where it is small."]}, "run_times": {"this_property": ["r²SCAN single point with electric field gradients, 2 runs (16 atoms): 16 s (288 k-points) and 31 s (480 k-points) on 16 vCPUs (AMD EPYC).", "r²SCAN single point (16 atoms, 288 k-points): 19 s on 16 vCPUs (AMD EPYC).", "Together these used 18 vCPU-minutes."]}}